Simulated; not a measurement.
{"formula": "Sc2Pt2Sn", "space_group": "C2/c", "property": "orbital make-up of the electronic states", "method": {"name": "r²SCAN, with Löwdin's projections of the states", "program": "our DFT code", "known_error": "In our tests on 61 crystals, our DFT code and VASP agreed within 0.05 eV on a centre and 1 point on a share nine times in ten, but another choice of orbitals often changes a share by 10 to 60% of itself, and typically moves a centre by 0.1 eV, or by 0.3 for an early metal's d and 0.7 for a metal's p."}, "notes": ["Our DFT code projects the states on free atoms' orbitals, made orthogonal by Löwdin's method, and our own script averages over energy, so counts and shares are approximate.", "A shell's centre is the mean energy of the middle 80% of its filled states, over all its element's atoms, and its marks are the means around their 10% and 90% points. Its count includes its share of the bonds, so a formally empty shell has one too.", "Energies are from the Fermi level, and states are counted down to −12 eV, or −17 for Sc 3d, Sn 5s and Sn 5p. A shell may have gaps between its marks, so its centre is a mean and needn't be a level. Weight in a distant band can pull a mark far out, and the centre too.", "Densities of states are of both spins, and are converged to about 5%, except beside narrow peaks and in dips. Those at the Fermi level are averaged over about 0.1 eV, so beside a steep edge they take in its tail.", "The rest of the states lies in shells that aren't named, such as most elements' outer s, or in no orbital, as between the atoms. Most metals' empty p shells aren't projected on, so their neighbours' counts and shares take in part of that weight.", "The d shell of Sc is wide enough to take in part of the neighbours' states, so its weight in the filled states and at the Fermi level can be too high.", "These states are calculated without spin–orbit coupling, which would split Pt 5d and Sn 5p."], "caution": "The crystal's structure or ground state is in some doubt; see the notes after the results.", "values": {"filled_shells": {"Sc 3d": {"electrons_per_atom": 1.8, "centre_eV": -2.52, "lower_mark_eV": -5.6, "upper_mark_eV": -0.3}, "Pt 5d": {"electrons_per_atom": 9.0, "centre_eV": -3.93, "lower_mark_eV": -5.4, "upper_mark_eV": -2.2}, "Sn 5s": {"electrons_per_atom": 1.4, "centre_eV": -8.27, "lower_mark_eV": -9.8, "upper_mark_eV": -2.8}, "Sn 5p": {"electrons_per_atom": 3.2, "centre_eV": -3.44, "lower_mark_eV": -6.2, "upper_mark_eV": -0.7}}, "states_at_the_fermi_level_per_eV_per_atom": 0.49, "mean_states_per_eV_per_atom_in_ranges_from_the_fermi_level": {"−1.5 to 0 eV": 0.45, "−0.3 to 0 eV": 0.42, "0 to 0.3 eV": 0.55, "0 to 1.5 eV": 0.85}, "shares_at_the_fermi_level_percent": {"Sc 3d": 60, "Pt 5d": 12, "Sn 5p": 11, "Sn 5s": 1, "the rest": 16}, "states_at_the_fermi_level_per_eV_per_atom_of_its_element": {"Sc 3d": 0.73, "Pt 5d": 0.14, "Sn 5s": 0.024, "Sn 5p": 0.27}}, "structure": {"cell": {"a": 9.777, "b": 5.254, "c": 7.858, "beta": 107.64}, "sites": [["Sc", "8f", 0.1584, 0.1632, 0.1526], ["Pt", "8f", 0.1316, 0.3663, 0.4957], ["Sn", "4e", 0, 0.7237, 0.25]], "relaxed_in": "r²SCAN", "starting_structure": "a calculated one from the Alexandria database"}, "ground_state": {"method": "r²SCAN", "program": "our DFT code", "energy_above_hull_meV_per_atom": 113, "magnetic_order": "none"}, "notes_on_the_results": {"notes": ["Within 1.5 eV of the Fermi level the density of states, per eV and atom and averaged over about 0.1 eV, is highest (1.07) at +1.35 eV. Within 1.5 eV of the Fermi level it is lowest (0.29) at −1.25 eV.", "The remaining notes are on the crystal's structure and ground state.", "Another structure of this formula, one built by analogy with a form of Sc₂Ni₂Sn, in space group P4/mbm, lies 79 meV per atom below the crystal."]}, "run_times": {"this_property": ["Our DFT code, r²SCAN single point with density of states (10 atoms, 320 k-points, 1,764-point k-mesh for the density of states): 54 s on 16 vCPUs (Intel Xeon)."]}}